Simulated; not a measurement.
{"formula": "In3AlSb4", "space_group": "I-42m", "property": "piezoelectric response", "method": {"name": "r²SCAN+rVV10, from the Berry phases and stresses of strained cells, the Born charges and the vibrations at Γ, at 0 K, with the response to a field in r²SCAN", "program": "dft", "known_error": "In our tests of r²SCAN on three crystals like wurtzite, d₃₃ was 2 to 20% from the measured one, and a soft crystal's coefficients, or those whose electrons' and atoms' parts largely cancel, can be much further off."}, "notes": ["The coefficients are the independent ones of one domain, in Voigt's notation, with x along a and y in the plane of a and b. e is for a held strain, and d for a free crystal.", "The values leave out spin–orbit coupling.", "The remaining notes are on the crystal's structure and ground state.", "Without spin–orbit coupling, a narrow gap in r²SCAN+rVV10 of a compound of Sb, Te, Hg or Tl can be too wide as well as too narrow.", "With spin–orbit coupling a gap in r²SCAN+rVV10 is usually too narrow, so it needn't be nearer the real one than the gap without."], "caution": "Some of these results are doubtful; see the notes after them.", "values": {"largest_longitudinal_e_C_per_m2": 0.12, "largest_longitudinal_d_pC_per_N": 1.8, "largest_shear_d_pC_per_N": 3.3, "size_of_hydrostatic_d_pC_per_N": 0.0, "largest_longitudinal_g_mV_m_per_N": 13.3, "largest_thickness_coupling_k2_percent": 0.1, "largest_shear_thickness_coupling_k2_percent": 0.2, "largest_clamped_film_e31f_C_per_m2": 0.11, "largest_harvesting_figure_GPa": 0.1, "e_C_per_m2": {"e14": 0.1, "e36": 0.11}, "d_pC_per_N": {"d14": 3.0, "d36": 3.3}, "elastic_constants_GPa": {"C11": 71.0, "C12": 38.0, "C13": 38.1, "C33": 70.8, "C44": 32.3, "C66": 32.3}}, "structure": {"cell": {"a": 6.425, "c": 12.845}, "sites": [["In", "2a", 0, 0, 0], ["In", "4d", 0, 0.5, 0.25], ["Al", "2b", 0, 0, 0.5], ["Sb", "8i", 0.2395, 0.2395, 0.3792]], "relaxed_in": "r²SCAN+rVV10", "starting_structure": "a guess, made by putting other elements into another crystal's structure, and relaxing or resizing it with learned potentials"}, "ground_state": {"method": "r²SCAN+rVV10", "program": "dft", "energy_above_hull_meV_per_atom": 1, "magnetic_order": "none"}, "notes_on_the_results": {"notes": ["The longitudinal e is largest in size along (x, y, z) = (0.58, 0.58, 0.58), at +0.12 C/m². Of that, +0.76 comes from the electrons with the atoms held, and −0.64 from the atoms' shifts.", "A plate's most nearly longitudinal thickness vibration has a coupling k² of up to 0.1%, with the plate's normal along (x, y, z) = (0.58, 0.58, 0.58). Along it, the static permittivity with the cell held is 15.2, and the stiffness against stretching is 92 GPa. A shear thickness vibration's k² is up to 0.2%, with the normal along (x, y, z) = (0.71, 0.00, 0.71). Its motion is along (x, y, z) = (0.00, 1.00, 0.00), with an e of 0.10 C/m² in size and a stiffness at zero field of 32.3 GPa. The static permittivity along that normal is 15.2.", "In a film that its substrate holds in the plane, the transverse coefficient e₃₁,f, which is the charge on its faces for a stretch in the plane, is up to 0.11 C/m² in size, with the film's normal along c. With that normal, e₃₁,f is −0.11 C/m² for a stretch along (x, y, z) = (0.71, −0.71, 0.00), against +0.11 for one across that. Of the −0.11, −0.66 comes from the electrons with the atoms held, and +0.55 from the atoms' shifts, to which the vibration at 176 cm⁻¹ (52% Sb and 48% In, by kinetic energy) gives +0.38. The harvesting figure e₃₁,f²/ε is up to 0.1 GPa, with the normal along c, where the film's relative permittivity is 15.1.", "In size, the largest longitudinal d is 1.8 pC/N, along (x, y, z) = (0.58, 0.58, 0.58). The largest voltage coefficient g of a plate with electrodes on its faces, which is d over the free crystal's permittivity, both along its normal, is 13.3 mV m/N, along (x, y, z) = (0.58, 0.58, 0.58). The largest shear coefficient of any cut is 3.3 pC/N in size, with the field along c, and the shear in the plane normal to the field. The crystal isn't polar, so an equal pressure on all sides gives no polarisation.", "The electrons' and the atoms' parts largely cancel, so e and the figures that follow from it are rough."]}, "run_times": {"this_property": ["r²SCAN+rVV10 finite-difference Γ-point phonons with their ground state (8 atoms, 147 k-points): 58 s on 16 vCPUs (AMD EPYC).", "r²SCAN DFPT permittivity and Born charges with their ground state (8 atoms, 147 k-points, 147-point k-mesh for the density and further k-points of its own for the field's response): 44 s on 16 vCPUs (AMD EPYC).", "r²SCAN+rVV10 single point with Berry-phase polarisation (8 atoms, 7×7×7 k-mesh): 97 s on 4 vCPUs (AMD EPYC).", "r²SCAN+rVV10 single point with Berry-phase polarisation, 4 runs (8 atoms, 7×7×7 k-mesh): 41 to 67 s each on 16 vCPUs (AMD EPYC), summing to 3.6 min.", "Together these used 91 vCPU-minutes."]}}